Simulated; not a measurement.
{"formula": "Na2Tl2IrO6", "space_group": "C2/m", "property": "Bader charges", "method": {"name": "r²SCAN, with Bader's analysis of the density", "program": "our DFT code", "known_error": "In our tests on over 100 crystals, our DFT code's and VASP's mean charges of an element differed by 0.01 e in the median, and by about 0.3 e at most, in perchlorates, where our DFT code's match a calculation with all the electrons."}, "notes": ["A Bader charge is not an oxidation state: in a salt it's usually smaller, and in an alloy it also counts how the atoms share the space.", "Our own script averages the atoms' charges, and gives any maximum of the density on a bond between two like atoms of a non-metal or metalloid to those atoms.", "Electrons between the atoms, as in an electride, count as an atom's unless the density has a maximum there.", "The values leave out spin–orbit coupling.", "The remaining notes are on the crystal's structure and ground state.", "Without a U, r²SCAN can turn an insulating oxide or halide with moments into a metal.", "The magnetic orders were compared without spin–orbit coupling, which is strong on Ir, and can change which is lowest.", "r²SCAN can give a metal moments that are too large, or that the real one lacks, and can choose the wrong order."], "caution": "The crystal's structure or ground state is in some doubt; see the notes after the results.", "structure": {"cell": {"a": 5.891, "b": 9.843, "c": 5.689, "beta": 108.83}, "sites": [["Na", "4g", 0, 0.1608, 0], ["Tl", "4h", 0, 0.3373, 0.5], ["Ir", "2c", 0, 0, 0.5], ["O", "4i", 0.2174, 0, 0.2988], ["O", "8j", 0.2029, 0.1468, 0.702]], "relaxed_in": "r²SCAN", "starting_structure": "a calculated one from the Alexandria database"}, "values": {"mean_charges_e": {"Na": 0.89, "Tl": 1.37, "Ir": 1.9, "O": -1.07}, "mean_basin_volumes_Å3": {"Na": 8.7, "Tl": 18.1, "Ir": 11.8, "O": 14.9}}, "ground_state": {"method": "r²SCAN", "program": "our DFT code", "energy_above_hull_meV_per_atom": 37, "magnetic_order": "ferromagnetic", "kind_of_order_is_decided_in_this_method": false}, "notes_on_the_results": {"notes": ["The remaining notes are on the crystal's structure and ground state.", "The magnetic order is undecided, since the lowest states are too close to rank with confidence."]}, "run_times": {"this_property": ["Our DFT code, r²SCAN single point with Bader charges (11 atoms, 600 k-points, spin-polarised): 51 s on 16 vCPUs (Intel Xeon)."]}}